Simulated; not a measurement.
{"formula": "Sc4RuCu", "space_group": "P4/mmm", "property": "Bader charges", "method": {"name": "r²SCAN, with Bader's analysis of the density", "program": "our DFT code", "known_error": "In our tests on over 100 crystals, our DFT code's and VASP's mean charges of an element differed by 0.01 e in the median, and by about 0.3 e at most, in perchlorates, where our DFT code's match a calculation with all the electrons."}, "notes": ["Sites are numbered by element in the order of the structure's list, and are given only where an element's atoms differ by 0.05 e or more.", "A Bader charge is not an oxidation state: in a salt it's usually smaller, and in an alloy it also counts how the atoms share the space.", "Our own script averages the atoms' charges, and gives any maximum of the density on a bond between two like atoms of a non-metal or metalloid to those atoms.", "Electrons between the atoms, as in an electride, count as an atom's unless the density has a maximum there."], "values": {"mean_charges_e": {"Sc": 1.2, "Ru": -2.46, "Cu": -2.34}, "charges_of_unlike_sites_e": {"Sc1": 1.1, "Sc2": 1.3}, "mean_basin_volumes_Å3": {"Sc": 14.9, "Ru": 30.6, "Cu": 29.7}}, "structure": {"cell": {"a": 3.22, "c": 11.561}, "sites": [["Sc", "2g", 0, 0, 0.362], ["Sc", "2h", 0.5, 0.5, 0.1315], ["Ru", "1a", 0, 0, 0], ["Cu", "1d", 0.5, 0.5, 0.5]], "relaxed_in": "r²SCAN", "starting_structure": "a calculated one from the Alexandria database"}, "ground_state": {"method": "r²SCAN", "program": "our DFT code", "energy_above_hull_meV_per_atom": 46, "magnetic_order": "none"}, "run_times": {"this_property": ["Our DFT code, r²SCAN single point with Bader charges (6 atoms, 726 k-points): 26 s on 4 vCPUs (AMD EPYC)."]}}